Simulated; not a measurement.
{"capacitor": "A film of wurtzite Al₀.₆₇Sc₀.₃₃N (0001), 8 cation planes thick, at the polar bulk's lattice, between Mo(110) electrodes, with Ru in place of the metal of the electrode's first plane at the top face", "model": "It's a periodic stack at 0 K, which starts as one domain with abrupt, coherent interfaces, though the search may move their outermost anions. One slab of the electrode joins the film's top to the next image's bottom, which shorts the capacitor. The cell's area is 82.9 Å², each plane has 9 of the film's cations, and the electrodes are strained onto it. The alloy is one ordered arrangement, with the same composition in every layer, and its rarer cations in zigzag chains of neighbours across the film, so its gap can differ from a random alloy's. Unless a change is named, the film starts stoichiometric, in whole bilayers. Polarisation is counted from the flat, layered form's, so it points to the metal-polar face.", "method": "Plane-wave PAW DFT in VASP 6.6.1 at 520 eV, with 3 irreducible k-points, Gaussian smearing of 0.15 eV and no spin. For each face the learned potential PET-MAD proposed structures, from a basin-hopping search of the registry and the outermost atoms' places, at one orientation of the electrode. Where it found several low ones, they were ranked by three DFT steps each, in a film of 6 cation planes whose middle was held as in the bulk. The whole stack's atoms and its third cell vector were then relaxed in r²SCAN+rVV10, with PET-MAD proposing the steps. Every other method is a single point on that structure. A barrier is the distance from the Fermi level to the film's band edge, extrapolated to its outermost cations along the straight line of the electrostatic potential at its middle's atoms, whose slope is the field. In a polar (001) fluorite that line is fitted with a tail from each face, which falls to 31% a plane, so its field is the one that the middle would have without the faces' distortions. r²SCAN+rVV10's edges are those of a crystal that repeats the film's middle, on a Γ-centred mesh and without spin–orbit coupling. Each other method's edges are those, moved by its difference from r²SCAN+rVV10 in the bulk. r²SCAN+rVV10, PBEsol, LDA and RPBE, whose gaps are too small, are each self-consistent in the whole stack, as is TASK, whose gap is wider. The values with HSE06's edges keep r²SCAN+rVV10's potential and Fermi level in the stack. The polarisation is the Berry phase of the crystal that repeats the middle, and the displacement field adds the electrons' response to the film's field, by PBEsol's optical permittivity. A layer's offset is null where it lacks a fifth or more of the bulk's anions. A contact is a pair within 1.2 times the sum of its covalent radii, and isn't a bond where anions lie between two metals.", "known_errors": "These ideal interfaces miss our marks against measured ones, which are rough, oxidised and full of defects. Our 52 barriers with HSE06's edges are a mean of 0.6 eV (28%) off, counting three that we couldn't calculate as wholly wrong, and their changes between electrodes 0.47 eV (94%), with 71% of signs right. In GaN the Fermi level always came out too near the valence band, by up to 1.2 eV. In our own tests, HSE06 in the whole stack differed from its edges alone by a mean of 0.15 eV, and by up to 0.7 (25%). An electrode twice as thick moved two stacks' barriers by up to 0.07 eV (3%), and Quantum ESPRESSO matched VASP's PBEsol barriers to a mean of 0.01 eV (under 1%). The barriers' changes on switching also miss our mark. Eight are a mean of 0.7 eV (130%) from measured ones, which is worse than guessing no change. SrRuO₃'s screening length on BaTiO₃ is 2.1 and 3.4 times two measured ones. An electrode twice as thick moved two stacks' changes by 0.05 eV (14 and 10%). The four built-in voltages that we checked against measurements were a mean of 1.3 V (about 190%) off, and two had the wrong sign. These energies have no measured values to be checked against. Faces of nearly the same energy can have very different barriers, and the search can miss a lower one. Between HfO₂, Hf₀.₅Zr₀.₅O₂ and ZrO₂ on one electrode, beyond the usual shift between those films, 30% of the barriers differed by over 0.25 eV (14% of their mean), and the worst by 2.5 eV, which can reverse the change on switching. So such a difference may come from the face that was found, and not from the film or electrode.", "numerical_checks": {"polarised_upwards": "The relaxation took 9 DFT points, and left a largest force of 0.030 eV/Å. A single point with spin ended with no moment over 0.05 µB. A finer k-mesh moves PBEsol's barriers by up to 0.004 eV (0.2% of its gap), and the voltage across the film from 0.253 to 0.250 V (by 1%).", "polarised_downwards": "The relaxation took 13 DFT points, and left a largest force of 0.018 eV/Å. A single point with spin ended with no moment over 0.05 µB. A finer k-mesh moves PBEsol's barriers by up to 0.001 eV (0.0% of its gap), and the voltage across the film from 0.200 to 0.200 V (by 0%)."}, "the_film's_bulk": {"lattice": "stress-free", "atoms_in_its_cell": 12, "that_cell's_r²SCAN+rVV10_edges_A": [5.636, 5.657, 4.96], "angles_deg": [90.0, 90.0, 119.9], "gaps_eV": {"r²SCAN+rVV10": 3.28, "PBEsol": 2.8, "LDA": 2.75, "RPBE": 2.94, "TASK": 3.93, "HSE06": 4.2}, "the_polar_phase's_r²SCAN+rVV10_polarisation_across_the_film_uC_per_cm2": 106.3, "its_PBEsol_optical_permittivity": 5.7}, "the_electrodes": {"crystal": "bcc Mo", "face": "Mo(110)", "r²SCAN+rVV10_bulk_a_b_c_A": [3.14, 3.14, 3.14], "principal_strains_to_fit_the_film_percent": [3.6, -4.3], "atomic_planes": 5, "atoms_in_its_first_plane": {"Mo": 12}}, "on_switching": {"about": "Each polarity has its own lowest interfaces, so these include any change in their bonding or registry, which a real electrode may not follow. The effective screening length is ε₀ times the barrier's change over the displacement field's, and is negative where that bonding outweighs the imperfect screening.", "the_bottom_electrode": {"electron_barrier_with_the_polarisation_pointing_away_less_towards_it_eV": {"r²SCAN+rVV10": -0.3, "PBEsol": -0.27, "LDA": -0.25, "RPBE": -0.28, "TASK": -0.34, "the_methods_agree_in_sign": "yes", "PBEsol_on_a_finer_k-mesh": -0.26}, "r²SCAN+rVV10_effective_screening_length_A": -0.013}, "the_top_electrode": {"electron_barrier_with_the_polarisation_pointing_away_less_towards_it_eV": {"r²SCAN+rVV10": 0.29, "PBEsol": 0.22, "LDA": 0.22, "RPBE": 0.22, "TASK": 0.32, "the_methods_agree_in_sign": "yes", "PBEsol_on_a_finer_k-mesh": 0.21}, "r²SCAN+rVV10_effective_screening_length_A": 0.012}, "built-in_voltage_as_the_top's_electron_barrier_less_the_bottom's_interpolated_to_no_displacement_field_V": {"r²SCAN+rVV10": 0.24, "PBEsol": 0.23, "LDA": 0.23, "RPBE": 0.22, "TASK": 0.28, "the_methods_agree_in_sign": "yes"}, "mean_of_the_two_electron_barriers_upwards_less_downwards_eV": {"r²SCAN+rVV10": -0.3, "PBEsol": -0.24, "LDA": -0.24, "RPBE": -0.25, "TASK": -0.33, "the_methods_agree_in_sign": "yes"}, "energy_polarised_upwards_less_downwards_J_per_m2": {"r²SCAN+rVV10": -0.8, "PBEsol": -0.79, "LDA": -0.82, "RPBE": -0.74, "the_methods_agree_in_sign": "yes", "PBEsol_on_a_finer_k-mesh": -0.77}, "r²SCAN+rVV10_voltage_on_the_top_electrode_that_would_make_both_equally_stable_to_first_order_V": 0.37}, "what_the_change_does": {"about": "These are against the same capacitor with no change. The changed face was searched afresh, so they include any change in its reconstruction or registry, which can outweigh a small change's own effect.", "without_the_change": "It stays polar, with 103% of the bulk's polarisation across its middle.", "polarised_upwards": {"outcome": "It stays polar, with 102% of the bulk's polarisation across its middle.", "shift_of_the_top's_electron_barrier_eV": {"r²SCAN+rVV10": -0.12, "PBEsol": -0.09, "LDA": -0.08, "RPBE": -0.1, "TASK": -0.11, "the_methods_agree_in_sign": "yes"}}, "polarised_downwards": {"outcome": "It stays polar, with 99% of the bulk's polarisation across its middle.", "shift_of_the_top's_electron_barrier_eV": {"r²SCAN+rVV10": 0.53, "PBEsol": 0.47, "LDA": 0.47, "RPBE": 0.48, "TASK": 0.61, "the_methods_agree_in_sign": "yes"}}}, "polarised_upwards": {"outcome": "It stays polar, with 102% of the bulk's polarisation across its middle.", "between_the_outermost_cation_planes_A": 17.41, "barriers_at_the_bottom_and_top_eV": {"HSE06's edges on r²SCAN+rVV10's line-up": {"for_electrons": [1.39, 1.64], "for_holes": [2.86, 2.61]}, "r²SCAN+rVV10": {"for_electrons": [1.06, 1.31], "for_holes": [2.28, 2.03]}, "PBEsol": {"for_electrons": [0.82, 1.08], "for_holes": [2.03, 1.78]}, "LDA": {"for_electrons": [0.79, 1.04], "for_holes": [2.01, 1.77]}, "RPBE": {"for_electrons": [0.92, 1.17], "for_holes": [2.08, 1.83]}, "TASK": {"for_electrons": [1.39, 1.67], "for_holes": [2.6, 2.31]}, "PBEsol_on_a_finer_k-mesh": {"for_electrons": [0.83, 1.08], "for_holes": [2.02, 1.77]}}, "upward_field_in_the_film_MV_per_cm": {"r²SCAN+rVV10": 1.4, "PBEsol": 1.5, "LDA": 1.4, "RPBE": 1.5, "TASK": 1.7}, "r²SCAN+rVV10_in_the_middle": {"upward_polarisation_of_its_structure_at_no_field_uC_per_cm2": 108.5, "upward_displacement_field_uC_per_cm2": 109.2, "strain_across_the_film_percent": 0.4}, "r²SCAN+rVV10_cation_planes_from_the_bottom": {"height_A": [0.0, 2.48, 4.96, 7.45, 9.94, 12.43, 14.91, 17.41], "cations'_offset_above_their_layer's_anions_A": [0.54, 0.51, 0.51, 0.52, 0.52, 0.52, 0.51, 0.54], "that_offset_in_the_bulk_A": [0.5, 0.5, 0.5, 0.5, 0.5, 0.5, 0.5, 0.5], "states_at_the_Fermi_level_per_eV_and_cation": [0.045, 0.0048, 0.00068, 0.00011, 0.00023, 0.0015, 0.0094, 0.041], "cations'_mean_Bader_charge_e": [2.18, 2.23, 2.23, 2.22, 2.22, 2.22, 2.22, 2.11]}, "r²SCAN+rVV10_interfaces": {"bottom": {"outermost_cations_to_the_electrode's_first_plane_A": 2.55, "that_plane's_buckling_A": 0.29, "outermost_non-metals'_heights_beyond_those_cations_A": {"N": [0.2, 0.21, 0.31, 0.44, 0.64, 0.67, 0.71, 0.83, 0.87]}, "contacts_from_the_film_to_the_electrode": [{"pair": "N–Mo", "per_nm2": 19.3, "shortest_and_mean_A": [2.07, 2.33]}, {"pair": "Al–Mo", "per_nm2": 13.3, "shortest_and_mean_A": [2.66, 2.92]}, {"pair": "Sc–Mo", "per_nm2": 15.7, "shortest_and_mean_A": [2.75, 3.28]}], "Bader_charge_of_the_electrode's_nearer_half_e_per_nm2": 3.37, "outermost_non-metals'_mean_Bader_charges_e": {"N": -2.01}, "search": "PET-MAD relaxed 192 structures, and DFT tried 4. In J/m² over the chosen one they had 0.00, 0.31, 0.23, 0.30 in r²SCAN+rVV10, roughly, and 0.00, 0.25, 0.29, 0.30 on PET-MAD."}, "top": {"outermost_cations_to_the_electrode's_first_plane_A": 2.31, "that_plane's_buckling_A": 0.44, "outermost_non-metals'_heights_beyond_those_cations_A": {"N": [-0.6, -0.6, -0.57, -0.57, -0.56, -0.54, -0.53, -0.49, -0.43]}, "contacts_from_the_film_to_the_electrode": [{"pair": "Sc–Ru", "per_nm2": 21.7, "shortest_and_mean_A": [2.52, 3.44]}, {"pair": "Al–Ru", "per_nm2": 21.7, "shortest_and_mean_A": [2.65, 2.77]}], "Bader_charge_of_the_electrode's_nearer_half_e_per_nm2": -4.37, "outermost_non-metals'_mean_Bader_charges_e": {"N": -2.18}, "search": "Of 192 structures relaxed on PET-MAD, no other was distinct and low enough to try in DFT."}}, "r²SCAN+rVV10_structure": {"formula": "Sc24N72Al48Ru12Mo48", "cell_A": [[5.636, 0.0, 0.0], [-2.818, 14.715, 0.0], [-1.526, 4.456, 31.029]], "only_these_atoms_are_printed": "those from 0.7 Å inside the outermost cations' planes to 3.7 Å outside", "atoms_x_y_z_A": "Mo -0.53 10.33 -2.72; Mo 4.46 0.39 -2.65; Mo 1.83 7.61 -2.63; Mo 0.73 12.56 -2.61; Mo 3.87 5.16 -2.57; Mo 0.06 2.66 -2.53; Mo 1.70 0.12 -2.53; Mo -1.10 7.86 -2.50; Mo 0.80 5.28 -2.49; Mo 2.73 2.79 -2.48; Mo -2.28 12.55 -2.47; Mo 2.29 9.93 -2.43; N -0.91 11.63 -0.87; N 4.41 1.85 -0.83; N 1.90 12.94 -0.71; N 1.54 3.00 -0.67; N 1.71 6.65 -0.64; N -1.02 7.99 -0.44; N -0.92 4.93 -0.31; N 2.13 9.83 -0.21; N -0.83 14.67 -0.20; Sc 0.02 9.76 -0.09; Sc 5.56 0.07 -0.07; Sc 2.62 4.84 -0.03; Al 0.08 13.05 -0.02; Al 2.93 11.49 0.01; Al 2.70 1.64 0.02; Al 2.83 8.09 0.04; Al -0.17 3.25 0.06; Al -0.04 6.54 0.08; N 0.08 3.09 16.81; N 2.90 1.79 16.81; N 2.92 8.00 16.84; N 0.08 12.88 16.85; N 0.10 6.71 16.86; N 2.90 11.58 16.87; N 2.61 14.69 16.88; N 2.62 4.89 16.92; N -0.18 9.80 16.98; Sc -0.92 14.70 17.31; Sc -0.93 4.91 17.32; Al 4.68 1.63 17.38; Al 1.85 3.24 17.40; Al 1.86 13.04 17.43; Sc 1.91 9.78 17.44; Al 1.89 6.55 17.45; Al -0.95 8.15 17.49; Al -0.95 11.45 17.49; Ru 3.28 2.28 19.53; Ru 0.50 2.38 19.59; Ru 2.29 4.78 19.61; Ru 1.97 14.68 19.62; Ru -0.66 9.74 19.71; Ru 0.47 12.34 19.72; Ru -2.32 12.15 19.74; Ru 0.60 7.14 19.74; Ru 3.50 7.20 19.80; Ru -0.97 14.67 19.83; Ru -0.56 4.71 19.83; Ru 2.12 9.60 19.97"}}, "polarised_downwards": {"outcome": "It stays polar, with 99% of the bulk's polarisation across its middle.", "between_the_outermost_cation_planes_A": 17.37, "barriers_at_the_bottom_and_top_eV": {"HSE06's edges on r²SCAN+rVV10's line-up": {"for_electrons": [1.7, 1.93], "for_holes": [2.47, 2.24]}, "r²SCAN+rVV10": {"for_electrons": [1.36, 1.59], "for_holes": [1.89, 1.66]}, "PBEsol": {"for_electrons": [1.09, 1.29], "for_holes": [1.67, 1.47]}, "LDA": {"for_electrons": [1.04, 1.26], "for_holes": [1.68, 1.46]}, "RPBE": {"for_electrons": [1.2, 1.4], "for_holes": [1.71, 1.52]}, "TASK": {"for_electrons": [1.72, 2.0], "for_holes": [2.17, 1.9]}, "PBEsol_on_a_finer_k-mesh": {"for_electrons": [1.09, 1.29], "for_holes": [1.67, 1.47]}}, "upward_field_in_the_film_MV_per_cm": {"r²SCAN+rVV10": 1.3, "PBEsol": 1.1, "LDA": 1.2, "RPBE": 1.1, "TASK": 1.6}, "r²SCAN+rVV10_in_the_middle": {"upward_polarisation_of_its_structure_at_no_field_uC_per_cm2": -105.2, "upward_displacement_field_uC_per_cm2": -104.6, "strain_across_the_film_percent": 0.0}, "r²SCAN+rVV10_cation_planes_from_the_bottom": {"height_A": [0.0, 2.5, 4.98, 7.46, 9.94, 12.42, 14.9, 17.37], "cations'_offset_above_their_layer's_anions_A": [-0.53, -0.5, -0.5, -0.5, -0.5, -0.5, -0.49, -0.49], "that_offset_in_the_bulk_A": [-0.5, -0.5, -0.5, -0.5, -0.5, -0.5, -0.5, -0.5], "states_at_the_Fermi_level_per_eV_and_cation": [0.05, 0.011, 0.0014, 0.00027, 9.3e-05, 0.00038, 0.0038, 0.024], "cations'_mean_Bader_charge_e": [2.04, 2.22, 2.22, 2.22, 2.22, 2.23, 2.23, 2.2]}, "r²SCAN+rVV10_interfaces": {"bottom": {"outermost_cations_to_the_electrode's_first_plane_A": 2.59, "that_plane's_buckling_A": 0.46, "outermost_non-metals'_heights_beyond_those_cations_A": {"N": [-0.61, -0.6, -0.59, -0.57, -0.55, -0.55, -0.53, -0.46, -0.29]}, "contacts_from_the_film_to_the_electrode": [{"pair": "N–Mo", "per_nm2": 1.2, "shortest_and_mean_A": [2.59, 2.59]}, {"pair": "Al–Mo", "per_nm2": 16.9, "shortest_and_mean_A": [2.75, 2.95]}, {"pair": "Sc–Mo", "per_nm2": 15.7, "shortest_and_mean_A": [2.78, 3.44]}], "Bader_charge_of_the_electrode's_nearer_half_e_per_nm2": -3.12, "outermost_non-metals'_mean_Bader_charges_e": {"N": -2.21}, "search": "PET-MAD relaxed 192 structures, and DFT tried 4. In J/m² over the chosen one they had 0.00, 0.04, 0.25, 0.27 in r²SCAN+rVV10, roughly, and 0.00, 0.20, 0.25, 0.26 on PET-MAD."}, "top": {"outermost_cations_to_the_electrode's_first_plane_A": 2.51, "that_plane's_buckling_A": 0.37, "outermost_non-metals'_heights_beyond_those_cations_A": {"N": [0.18, 0.19, 0.24, 0.52, 0.55, 0.61, 0.66, 0.71, 0.74]}, "contacts_from_the_film_to_the_electrode": [{"pair": "N–Ru", "per_nm2": 15.7, "shortest_and_mean_A": [2.09, 2.24]}, {"pair": "Sc–Ru", "per_nm2": 13.3, "shortest_and_mean_A": [2.71, 3.14]}, {"pair": "Al–Ru", "per_nm2": 14.5, "shortest_and_mean_A": [2.71, 2.93]}], "Bader_charge_of_the_electrode's_nearer_half_e_per_nm2": 2.0, "outermost_non-metals'_mean_Bader_charges_e": {"N": -1.93}, "search": "PET-MAD relaxed 192 structures, and DFT tried 4. In J/m² over the chosen one they had 0.00, 0.02, 0.26, 0.35 in r²SCAN+rVV10, roughly, and 0.00, 0.04, 0.27, 0.29 on PET-MAD."}}, "r²SCAN+rVV10_structure": {"formula": "Sc24N72Al48Mo48Ru12", "cell_A": [[5.636, 0.0, 0.0], [-2.818, 14.715, 0.0], [2.056, 3.16, 31.173]], "only_these_atoms_are_printed": "those from 0.7 Å inside the outermost cations' planes to 3.7 Å outside", "atoms_x_y_z_A": "Mo -1.42 9.84 -2.75; Mo 3.34 0.02 -2.74; Mo -0.42 4.87 -2.68; Mo 4.35 2.40 -2.65; Mo 1.53 2.44 -2.61; Mo 3.23 7.45 -2.60; Mo 0.42 7.32 -2.59; Mo 2.37 12.19 -2.55; Mo -0.43 12.31 -2.54; Mo 1.34 9.79 -2.53; Mo 2.46 4.88 -2.51; Mo 0.48 0.03 -2.28; Al -1.82 13.01 -0.07; Al 3.86 6.54 -0.04; Al 3.73 3.28 -0.04; Al 0.95 1.71 -0.03; Al 1.02 11.43 -0.02; Sc 3.70 0.02 0.02; Al 1.08 8.17 0.02; Sc -1.79 9.83 0.05; Sc 0.92 4.87 0.11; N -2.61 14.70 0.29; N 3.00 4.93 0.46; N -0.04 12.89 0.53; N 0.28 9.80 0.55; N 0.01 6.69 0.55; N 2.87 8.03 0.57; N 2.80 11.59 0.59; N 2.73 1.82 0.60; N -0.12 3.10 0.61; Al 2.91 1.64 17.31; Al 2.89 11.52 17.33; Al 0.05 13.04 17.34; Al 0.08 6.58 17.35; Al 2.91 8.16 17.37; Al 0.05 3.24 17.37; Sc 0.17 9.77 17.39; Sc 0.14 0.03 17.40; Sc 2.92 4.92 17.42; N 0.90 14.71 17.55; N 0.84 4.91 17.56; N 3.73 9.85 17.60; N -1.75 12.98 17.88; N 1.15 7.99 17.92; N 3.89 3.11 17.97; N 1.10 11.56 18.02; N 3.95 6.71 18.08; N 1.19 1.86 18.10; Ru 2.47 2.93 19.66; Ru 1.80 10.44 19.77; Ru 3.91 0.27 19.79; Ru -1.11 7.81 19.79; Ru 0.58 5.13 19.81; Ru -1.17 10.32 19.84; Ru 1.06 0.72 19.93; Ru 4.99 2.81 19.97; Ru -2.29 12.86 19.97; Ru 1.54 7.83 19.97; Ru 0.34 12.49 19.99; Ru 3.31 5.54 20.03"}}, "notes_on_the_results": {"doubts": ["With the film polarised upwards, the top electrode's plane 1, counted from the film, rearranged, with atoms 0.7 Å (rms) from its crystal's sites.", "With the film polarised downwards, the top electrode's plane 1, counted from the film, slid over the next by 0.4 Å, out of its crystal's stacking."]}, "run_times": ["r²SCAN+rVV10 relaxation of the film's bulk crystal in VASP (12 atoms): 1,844 s on 32 vCPUs (AMD EPYC).", "r²SCAN+rVV10, PBEsol, LDA, RPBE, TASK band edges of the film's bulk crystal in VASP (12 atoms): 82 s on 32 vCPUs (Intel Xeon).", "HSE06 band edges of the film's bulk crystal in VASP (12 atoms): 927 s on 32 vCPUs (AMD EPYC).", "r²SCAN+rVV10 Berry phases and PBEsol optical permittivity of the film's bulk crystal in VASP (12 atoms): 672 s on 32 vCPUs (AMD EPYC).", "r²SCAN+rVV10 relaxation of an electrode's bulk crystal in VASP (2 atoms): 164 s on 16 vCPUs (AMD EPYC).", "search for an interface's structure with the learned potential PET-MAD, 4 runs (132 atoms): 537 to 781 s each on 32 vCPUs (AMD EPYC, Intel Xeon).", "first relaxation of a capacitor with the learned potential PET-MAD, 14 runs (168 to 204 atoms): 15 to 34 s each on 8 vCPUs (AMD EPYC, Intel Xeon).", "r²SCAN+rVV10 relaxation of a capacitor in VASP, with steps from PET-MAD, 16 runs (168 to 204 atoms): 2,495 to 8,608 s each on 32 vCPUs (AMD EPYC, Intel Xeon).", "r²SCAN+rVV10 single point of a capacitor in VASP, with Bader charges by critic2, 3 runs (204 atoms): 1,641 to 3,093 s each on 32 vCPUs (AMD EPYC, Intel Xeon).", "PBEsol, LDA, RPBE single points of a capacitor in VASP, 3 runs (204 atoms): 1,957 to 2,504 s each on 32 vCPUs (AMD EPYC, Intel Xeon).", "PBEsol single point of a capacitor in VASP, 3 runs (204 atoms): 1,101 to 2,060 s each on 32 vCPUs (AMD EPYC, Intel Xeon).", "r²SCAN+rVV10 single point of a capacitor with spin in VASP, 3 runs (204 atoms): 2,960 to 4,563 s each on 32 vCPUs (AMD EPYC, Intel Xeon).", "TASK single point of a capacitor in VASP, 3 runs (204 atoms): 2,306 to 3,376 s each on 32 vCPUs (AMD EPYC).", "r²SCAN+rVV10 band edges and Berry phase of a crystal that repeats the film's middle in VASP, 3 runs (12 atoms): 110 to 150 s each on 32 vCPUs (AMD EPYC, Intel Xeon)."]}